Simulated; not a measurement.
{"formula": "Ba3NpF10", "space_group": "Cmcm", "property": "relaxed structure and formation energy", "method": {"name": "r²SCAN", "program": "dft", "known_error": "On compounds of Pa to Cm in our tests, with or without rVV10, it missed over 50 measured formation enthalpies by 0.07 to 0.08 eV per atom and 147 volumes by 2.2% on average."}, "notes": ["The values with spin–orbit coupling rest on a further run, with no atom moved and the spins started along c. All the others leave it out. With Pa to Cm we haven't tested the coupling's effect on the formation energy against measurement, and it can differ much between functionals and between programs.", "The hull is built from a list of measured and predicted phases of these elements, in the same method. Most of those were relaxed by a learned potential and then loosely by DFT, which in a few left the potential's cell as it was.", "In our tests the cohesive energies of Th to Cm missed by up to 1 eV per atom.", "A label such as Ba1 counts that element's sites, in the structure's order.", "The formation energy is relative to bcc Ba, α-Np and F₂ molecules.", "Our list of phases has no other structure of this formula, so none was compared.", "A partly filled 5f shell has several states in r²SCAN, and a calculation can end in one that is up to 0.1 eV per atom above the lowest, with another gap and another ranking of the magnetic orders.", "The moments on neptunium are the spins alone, without the orbital moment, which opposes the spin and is usually as large or larger. The real moments on neptunium, and their order, may be quite different, or they may vanish.", "Neptunium has no stable isotope, so this crystal is radioactive.", "With spin–orbit coupling a gap in r²SCAN is usually too narrow, so it needn't be nearer the real one than the gap without.", "r²SCAN can choose the wrong magnetic order, or give one to a crystal that really has none."], "caution": "Some of these results are doubtful; see the notes after them.", "values": {"formation_energy_eV_per_atom": -4.163, "energy_above_hull_meV_per_atom": 0, "cohesive_energy_eV_per_atom": 5.54, "band_gap_eV": 1.8, "gap_is_direct": true, "least_direct_gap_eV": 1.8, "density_g_per_cm3": 5.94, "volume_Å3_per_atom": 16.75, "magnetic_order": "ferromagnetic", "kind_of_order_is_decided_in_this_method": false, "net_moment_μB_per_formula_unit": 3.0, "formation_energy_with_spin_orbit_eV_per_atom": -4.163, "band_gap_with_spin_orbit_eV": 1.69, "dimensions_of_bonding": 3, "is_polar": false, "nearest_neighbours_Å": {"Np–F": 2.19, "Ba–F": 2.63}, "neighbours": {"Ba1": "8 F (4 at 2.63 and 4 at 2.73 Å) [BaF₈ cube]", "Ba2": "11 F at 2.71 to 3.19 Å", "Np": "8 F (2 at 2.19, 2 at 2.26 and 4 at 2.32 Å) [NpF₈ square antiprism]", "F1": "4 Ba (2 at 2.63 and 2 at 2.71 Å)", "F2": "1 Np at 2.19 Å and 2 Ba at 2.71 Å", "F3": "1 Np at 2.26 Å and 3 Ba (1 at 2.73 and 2 at 3.19 Å)", "F4": "1 Np at 2.32 Å and 3 Ba (1 at 2.73, 1 at 2.75 and 1 at 2.98 Å)"}, "lowest_mixture_of_other_formulas": [{"formula": "Ba2NpF8", "space_group": "C2/m", "share_of_atoms": 0.786, "formation_energy_eV_per_atom": -4.136, "structure_is_from": "Alexandria"}, {"formula": "BaF2", "space_group": "Fm-3m", "share_of_atoms": 0.214, "formation_energy_eV_per_atom": -4.183, "structure_is_from": "the Materials Project"}], "energy_above_that_mixture_meV_per_atom": -16}, "structure": {"cell": {"a": 11.145, "b": 13.412, "c": 6.277}, "sites": [["Ba", "4c", 0, 0.1092, 0.25], ["Ba", "8g", 0.2163, 0.3897, 0.25], ["Np", "4c", 0, 0.6802, 0.25], ["F", "8e", 0.1362, 0, 0], ["F", "8f", 0, 0.4002, 0.0537], ["F", "8g", 0.1703, 0.5893, 0.25], ["F", "16h", 0.1236, 0.227, 0.5285]], "relaxed_in": "r²SCAN", "before_relaxation": {"source": "a guess, made by putting other elements into another crystal's structure, and relaxing or resizing it with learned potentials", "space_group": "Cmcm", "cell": {"a": 11.124, "b": 13.458, "c": 6.236}, "sites": [["Ba", "4c", 0, 0.1082, 0.25], ["Ba", "8g", 0.2161, 0.3908, 0.25], ["Np", "4c", 0, 0.6816, 0.25], ["F", "8e", 0.1368, 0, 0], ["F", "8f", 0, 0.4006, 0.0531], ["F", "8g", 0.1693, 0.5906, 0.25], ["F", "16h", 0.1233, 0.2259, 0.5277]]}}, "notes_on_the_results": {"notes": ["A learned potential took the relaxation's first steps, and DFT finished it. Its relaxation looked for no distortion of lower symmetry, except any that an order of spins or orbitals brings. A separate calculation of its harmonic phonons, in the same method, gave an imaginary mode. That may mean that the crystal would distort at 0 K, but in a metal or a magnet it can also be only an error of that calculation. These values are for the structure as given.", "The lowest orders that were compared lie within 1 meV per magnetic atom of each other, so in this method the crystal would order only below about 10 K, if at all, unless other pairs of spins couple more strongly.", "Through its 8 F, Ba1 shares edges with 10 Ba and 2 Np. Through its 11 F, Ba2 shares faces with 2 Ba and 2 Np, edges with 7 Ba and 1 Np, and corners with 2 Ba and 1 Np. Through its 8 F, Np shares faces with 4 Ba, edges with 4 Ba, and corners with 2 Ba.", "The relaxed crystal is itself among the listed phases, one built by analogy with a form of Ba₃ZrF₁₀.", "The magnetic order is undecided, since the lowest states are too close to rank with confidence.", "The band gap is direct, at Γ. Both edges of the gap belong to the majority spin. r²SCAN puts the filled 5f levels of neptunium too high and the empty ones too low, so the real gap may be much wider than r²SCAN's, as it was by 1.5 to 2 eV in our tests of three dioxides."]}, "run_times": {"relaxation_and_ground_state": ["The learned potential PET-OMat, first guess at the structure, which DFT may not use (28 atoms): 11 s on 4 vCPUs (AMD EPYC).", "r²SCAN single point, 5 runs (28 atoms, 24 k-points): from 45 s (light settings) to 1.8 min (spin-polarised) on 4 vCPUs (Intel Xeon), summing to 7.2 min.", "r²SCAN single point, 8 runs (spin-polarised): from 22 s to 85 s (both of those: 28 atoms, 90 k-points) on 16 vCPUs, summing to 6.2 min.", "r²SCAN relaxation (28 atoms, 24 k-points, spin-polarised, 7 steps): 95 s on 16 vCPUs (Intel Xeon).", "r²SCAN single point with band energies, 3 runs (28 atoms, spin-polarised): from 14 s (16 k-points, bands at 12 k-points) to 64 s (90 k-points, bands at 4 k-points) on 16 vCPUs, summing to 2.0 min.", "r²SCAN+SOC single point with band energies, 2 runs (28 atoms, 16 k-points): 5.0 min (bands at 12 k-points) and 24 min (with a search for the band edges over many further k-points) on 16 vCPUs (Intel Xeon).", "Together these used 11 vCPU-hours."]}}